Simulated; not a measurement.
{"formula": "BaSi2O5", "space_group": "Pnma", "property": "Seebeck coefficient against doping and temperature", "of": {"carriers": "electrons"}, "method": {"name": "Boltzmann equation at a constant relaxation time, on r²SCAN's bands with spin–orbit coupling", "program": "The DFT code and BoltzTraP2 26.3.1", "known_error": "In our only tests with gaps over 1 eV in r²SCAN, on three oxides and TiCoSb, whose gaps reach 2.2 eV, it fell short of all 14 measured coefficients, typically by a third. Our checks add no k-points between the lines that a note describes, so a value can occasionally be off by several times what they show, above all where many bands cross near an edge, as in a supercell."}, "notes": ["Each mass is that of one parabolic band with as many electrons and the same conductivity or Seebeck coefficient.", "The values without an axis are for grains of all orientations side by side.", "While one sign of carrier conducts, the coefficient depends on how the relaxation time changes with energy, and not on its length. The second set of values has scattering in proportion to the density of states, which in doped crystals missed measurements by more, nearly always falling short, and sometimes had the wrong sign.", "The highest power factor is sought among the dopings of 10¹⁷ to 10²¹ per cm³ that give the coefficient the carriers' own sign, and leave the Fermi level within 0.5 eV of the gap.", "Doping only moves the Fermi level in the static crystal's bands, which is crude at 10²¹ per cm³. Phonon drag and polarons are left out, and whether the crystal can be so doped or so heated isn't calculated.", "The remaining notes are on the crystal's structure and ground state.", "A crystal with this formula and space group has been made, but this one began from another, predicted structure, and needn't have the same arrangement of atoms.", "The gap in r²SCAN is typically 20 to 30% too narrow, by our tests."], "caution": "Some of these results are doubtful; see the notes after them.", "values": {"net_doping_per_cm3": [1e+18, 1e+19, 1e+20, 1e+21], "seebeck_coefficient_microvolt_per_K": {"300 K": [-402, -212, -68, null], "600 K": [-493, -297, -124, null], "900 K": [-546, -349, -166, null]}, "seebeck_coefficient_with_scattering_by_density_of_states_microvolt_per_K": {"300 K": [-358, -171, -44, null], "600 K": [-446, -252, -87, null], "900 K": [-497, -301, -123, null]}, "seebeck_coefficient_by_axis_microvolt_per_K": {"a": {"300 K": [-403, -212, -68, null], "600 K": [-493, -297, -123, null], "900 K": [-546, -349, -165, null]}, "b": {"300 K": [-402, -212, -67, null], "600 K": [-492, -297, -123, null], "900 K": [-545, -348, -164, null]}, "c": {"300 K": [-402, -212, -68, null], "600 K": [-493, -298, -125, null], "900 K": [-548, -351, -168, null]}}, "conductivity_over_relaxation_time_1e18_per_ohm_m_s": {"300 K": [0.056, 0.56, 5.4, null], "600 K": [0.055, 0.55, 5.3, null], "900 K": [0.054, 0.54, 5.2, null]}, "conductivity_over_relaxation_time_by_axis_1e18_per_ohm_m_s": {"a": {"300 K": [0.06, 0.6, 5.8, null], "600 K": [0.059, 0.58, 5.7, null], "900 K": [0.057, 0.57, 5.6, null]}, "b": {"300 K": [0.053, 0.53, 5.1, null], "600 K": [0.052, 0.52, 5.0, null], "900 K": [0.051, 0.5, 4.9, null]}, "c": {"300 K": [0.056, 0.56, 5.4, null], "600 K": [0.055, 0.54, 5.3, null], "900 K": [0.053, 0.53, 5.2, null]}}, "fermi_level_above_the_conduction_band_bottom_eV": {"300 K": [-0.05, 0.01, 0.15, null], "600 K": [-0.17, -0.04, 0.14, null], "900 K": [-0.3, -0.11, 0.11, null]}, "conductivity_mass_in_electron_masses": {"300 K": [0.5, 0.5, 0.52, null], "600 K": [0.51, 0.51, 0.53, null], "900 K": [0.52, 0.53, 0.54, null]}, "seebeck_mass_in_electron_masses": {"300 K": [0.49, 0.49, 0.5, null], "600 K": [0.5, 0.5, 0.5, null], "900 K": [0.5, 0.5, 0.51, null]}, "highest_power_factor_over_relaxation_time_1e10_W_per_m_K2_s": {"300 K": 2.9, "600 K": 8.2, "900 K": 15}, "doping_at_that_power_factor_per_cm3": {"300 K": 3e+19, "600 K": 9e+19, "900 K": 2e+20}, "seebeck_coefficient_at_that_power_factor_microvolt_per_K": {"300 K": -131, "600 K": -131, "900 K": -134}, "gap_of_these_bands_eV": 5.53}, "structure": {"cell": {"a": 5.115, "b": 7.469, "c": 13.249}, "sites": [["Ba", "4c", 0.1933, 0.25, 0.038], ["Si", "8d", 0.1892, 0.0391, 0.3019], ["O", "4c", 0.1532, 0.25, 0.2696], ["O", "8d", 0.1041, 0.0425, 0.7187], ["O", "8d", 0.2186, 0.5205, 0.9154]], "relaxed_in": "r²SCAN", "starting_structure": "a calculated one from the Alexandria database"}, "ground_state": {"method": "r²SCAN", "program": "dft", "energy_above_hull_meV_per_atom": 94, "magnetic_order": "none"}, "notes_on_the_results": {"notes": ["The bands have a gap of 5.53 eV, against a gap of 5.53 eV without spin–orbit coupling.", "The sums count the calculated bands' states within 1.2 eV of the band edges, with BoltzTraP2's limit on the Fermi function's argument (fd._FD_XMAX) set to 60. For the second set, our script finds the mean squared velocity at each energy in bins of 0.005 meV, on up to eight randomly shifted k-meshes.", "BoltzTraP2 interpolated the bands from 333 k-points that symmetry leaves distinct, and misses further points near the edges by about 2 meV. The crystal's lattice planes lie up to 13.2 Å apart, so each k-point near a band edge was put on a line of 16 across the zone, at right angles to those planes. As a check, the sums were repeated with lines of half as many, and with a Fourier series that is smoother from one line to the next, each time with other random shifts. That changes the given tables of Seebeck coefficients and conductivities by 2% or less, with a coefficient's size taken as at least 86 μV/K and at most 500.", "A null Seebeck coefficient at one doping is where the Fermi level would lie over 0.5 eV beyond the gap, which wasn't calculated.", "The remaining notes are on the crystal's structure and ground state.", "The crystal lies 94 meV per atom above another structure of this formula, a measured one (COD 9000082) in space group Pnma too but with its atoms arranged differently."]}, "run_times": {"this_property": ["r²SCAN+SOC single point with band energies, 3 runs (32 atoms, 24 k-points): from 26 s (bands at 24 k-points) to 63 s (bands at 33 k-points) on 16 vCPUs, summing to 2.2 min.", "r²SCAN+SOC single point with band energies, 2 runs (32 atoms, 24 k-points): 2.6 min (bands at 126 k-points) and 3.2 min (bands at 127 k-points) on 16 vCPUs (Intel Xeon).", "BoltzTraP2, band interpolation and Boltzmann transport, 3 runs (32 atoms, 22 bands): from 21 s (180 irreducible k-points) to 29 s (333 irreducible k-points) on 4 vCPUs (AMD EPYC), summing to 74 s.", "Together these used 2.3 vCPU-hours."]}}